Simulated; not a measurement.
{"formula": "TaCrPd6", "space_group": "P4/mmm", "property": "altermagnetism and spin splitting", "method": {"name": "r²SCAN", "program": "dft", "known_error": "Its classing of a given order agreed with a second analysis for all 137 antiferromagnets in our tests, so it is as sure as the calculated order and structure."}, "notes": ["The values leave out spin–orbit coupling.", "The remaining notes are on the crystal's structure and ground state.", "r²SCAN can give a metal moments that are too large, or that the real one lacks, and can choose the wrong order."], "structure": {"cell": {"a": 3.924, "c": 7.824}, "sites": [["Ta", "1a", 0, 0, 0], ["Cr", "1b", 0, 0, 0.5], ["Pd", "1c", 0.5, 0.5, 0], ["Pd", "1d", 0.5, 0.5, 0.5], ["Pd", "4i", 0, 0.5, 0.2437]], "relaxed_in": "r²SCAN", "starting_structure": "a calculated one from the Alexandria database"}, "values": {"is_altermagnet": false, "largest_spin_moment_within_a_sphere_μB": 3.55}, "ground_state": {"method": "r²SCAN", "program": "dft", "energy_above_hull_meV_per_atom": 0, "magnetic_order": "antiferromagnetic"}, "notes_on_the_results": {"notes": ["In the calculated order, spins are parallel out to 5.55 Å, and opposed in all of the Cr–Cr pairs at 7.82 Å and in none at 7.85 Å. The real crystal's pattern can be another.", "It isn't an altermagnet, since a translation takes one spin's atoms to the other's, which makes the two spins' bands the same at every k-point. None of the orders that were searched is one."]}}